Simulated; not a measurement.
{"material": "amorphous Hf₀.₆Ti₀.₄O₂ on 4H-SiC", "family": "amorphous insulators on GaN and silicon carbide", "design": {"channel": "4H-SiC", "host": "Hf", "guest": "Ti", "share": 0.4, "nitrogen": 0}, "what": "band alignment of amorphous Hf₀.₆Ti₀.₄O₂ on 4H-SiC(0001)", "method": "The line-up is the mean of 10 stacks in r²SCAN, and the insulator's edges are the median of 6 vibrating cells in dielectric-dependent PBE0. All were quenched with the learned potential PET-MAD. The channel's edges are HSE06's, with spin–orbit coupling. The code is our DFT code, but for the channel's lattice and spin–orbit shift and the permittivity, which are VASP's. The interfaces are abrupt, with no interlayer. A stack has a gap if r²SCAN gives it over 0.3 eV at its one k-point. The others are averaged in, and the barriers are unsound if they are the majority. The optical permittivity is from r²SCAN in VASP.", "check_against_measurements": {"summary": "Barriers for holes were compared with 18 photoemission values from three groups, mostly of simple oxides on GaN. A change of insulator within one group's values was 0.63 eV off, against 1.03 eV for predicting no change, but among the metal oxides alone it was hardly better than predicting no change. Barriers for electrons failed the same check (1.6 eV off, no better than no change), and oxynitrides, the interface's own dipole and the other properties are unchecked.", "properties": {"barrier for holes": {"bar": "missed, with an error in a change of 0.63 eV, where 0.5 was allowed and predicting no change gives 1.03", "least_change_taken_as_resolved": "0.65 eV"}}, "failed": {"barrier for electrons": "an error in a change of 1.63 eV, against a bar of 0.50 and 1.60 for predicting no change"}}, "known_limit": "Against 12 measured cases on GaN and SiC, ten of this method's conduction edges were within about 0.8 eV, as often high as low. MgO's was about 3 eV too low, and that of an oxide of Al and Ti 1.5 eV too high. So a change in the barrier for electrons between insulators was no better than predicting none.", "caveats": ["By our own rule, a cell is partly crystallised if its cations' strongest Bragg peak is over half a perfect crystal's. Glassy ones have 0.15 to 0.4 of it, and some lie between.", "The hybrid's gaps of these glasses can miss those of real films by about 2 eV either way. Silica's is 9.9 eV against a measured 8.9 (Afanas'ev and Stesmans, 2000), and MgO's barriers on GaN are 2.3 eV for holes and 0.1 for electrons, against a measured 1.2 and 2.8 (Supardan and colleagues, 2019)."], "against_photoemission": "This very pair wasn't compared. In the check's HfO₂ on 4H-SiC, the insulator's conduction edge over the channel's valence edge is 0.23 eV above one group's measured value, and the barrier for holes is 0.57 eV above one group's measured value. This design may miss by another amount.", "percent_of_stacks_with_a_gap": 100.0, "channel_gap_ev": 3.137, "values": {"electron_barrier_ev": 0.229, "hole_barrier_ev": 1.967, "insulator_gap_ev": 5.333, "density_g_cm3": 6.734, "optical_permittivity": 4.366}, "standard_errors_of_sampling": {"electron_barrier_ev": 0.096, "hole_barrier_ev": 0.094, "insulator_gap_ev": 0.13, "density_g_cm3": 0.089, "optical_permittivity": 0.061}, "partly_crystallised_but_counted_with_the_rest": {"stacks": "1 of 10", "cells_of_the_glass": "0 of 6"}, "definitions": "The barrier for holes is the channel's valence edge less the insulator's, and that for electrons is the insulator's conduction edge less the channel's. By our own rule, the glass's valence edge passes over one filled level for every 20 anions, which in oxides usually puts it 0.2 to 0.7 eV under the highest, and with nitrogen can put it further. Its conduction edge passes over up to as many empty levels that are spread over fewer than ten atoms.", "run_times": ["r²SCAN and HSE06 on the channel's crystal in our DFT code (8 atoms): 8 s on 16 vCPUs (Intel Xeon).", "melt, quench and vibrations of the glass with PET-MAD, 6 runs (105 atoms): 1,919 to 3,175 s each on 4 vCPUs (AMD EPYC).", "r²SCAN relaxation of the glass in our DFT code, 6 runs (105 atoms): 136 to 359 s each on 16 vCPUs (AMD EPYC).", "levels of the glass in our DFT code, once with HSE06 and twice with dielectric-dependent PBE0, 6 runs (105 atoms): 445 to 846 s each on 16 vCPUs (AMD EPYC, Intel Xeon).", "melt and quench of the insulator on the channel with PET-MAD, 10 runs (270 atoms): 903 to 2,953 s each on 16 vCPUs (AMD EPYC, Intel Xeon).", "r²SCAN relaxation of the stack in our DFT code, 10 runs (366 atoms): 216 to 554 s each on 16 vCPUs (AMD EPYC, Intel Xeon)."]}